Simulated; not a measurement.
{"formula": "NaFeCr2O8", "space_group": "C2/m", "property": "magnetic ground state among collinear orders", "method": {"name": "r²SCAN+U (U = 2.5 eV on Fe and 1 eV on Cr)", "program": "dft", "known_error": "On oxides and halides with a U in our tests, it told rightly whether a magnet has a net moment or is an antiferromagnet in 158 of 184, missed measured ordered moments by 0.3 μB on average, and gave an order to 10 of 11 that really have none. Its competing phases and elements may have used any of our builds. Put on one zero, their energies agreed within 0.13 meV per atom in nine of ten, but about one magnetic run in fifty ended in another state."}, "notes": ["The moments are spins alone, and a site's is that within a sphere whose radius is about 0.4 of its atom's shortest bond.", "A label such as O3 counts that element's sites, in the structure's order.", "In our tests on oxides, the gap in r²SCAN with a U missed measured ones by 0.5 eV on average, and was about as often too wide as too narrow."], "caution": "Some of these results are doubtful; see the notes after them.", "values": {"magnetic_order": "antiferromagnetic", "kind_of_order_is_decided_in_this_method": true, "net_moment_μB_per_formula_unit": 0.0, "site_moments_μB": {"Fe": [3.99, -3.99], "O3": [0.06, -0.06]}, "list_of_orders": [{"order": "the ground state's order (spins opposed in all of the Fe–Fe pairs at 5.08 Å and none at 6.83 Å)", "energy_meV_per_magnetic_atom": -7.1}, {"order": "spins opposed in all of the Fe–Fe pairs at 5.08 Å and all at 6.83 Å", "energy_meV_per_magnetic_atom": -7.0}, {"order": "spins opposed in half of the Fe–Fe pairs at 5.08 Å and all at 6.83 Å", "energy_meV_per_magnetic_atom": -4.0}, {"order": "spins opposed in half of the Fe–Fe pairs at 5.08 Å and none at 6.83 Å", "energy_meV_per_magnetic_atom": -4.0}, {"order": "parallel spins", "energy_meV_per_magnetic_atom": 0}]}, "structure": {"cell": {"a": 8.524, "b": 5.512, "c": 6.829, "beta": 90.19}, "sites": [["Na", "2a", 0, 0, 0], ["Fe", "2c", 0, 0, 0.5], ["Cr", "4i", 0.3609, 0, 0.729], ["O", "4i", 0.2296, 0, 0.5538], ["O", "4i", 0.2781, 0, 0.9368], ["O", "8j", 0.0286, 0.2501, 0.2907]], "relaxed_in": "r²SCAN+U (U = 2.5 eV on Fe and 1 eV on Cr)", "starting_structure": "a calculated one from the Materials Project"}, "ground_state": {"method": "r²SCAN+U", "program": "dft", "energy_above_hull_meV_per_atom": 0}, "notes_on_the_results": {"notes": ["By their coarse meshes of k-points, the list's energies can be several meV off.", "Spins are opposed in all of the Fe–Fe pairs at 5.08 Å and in none at 5.51 Å. The spins form alternating (100) layers, 4.3 Å apart.", "This is the lowest state found from seven collinear starts. The list's distances and energies, per Fe, are from rougher runs with fewer k-points, on the structure relaxed from parallel spins. With the full k-points, and relaxed only where that promised a gain, this state lies 7.0 meV per Fe below parallel spins. Relaxing this order promised next to no gain, so its structure is the one to which the parallel start relaxed. The list leaves out further states, from −0.1 up."]}}